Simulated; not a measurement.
{"step": "Ti(N(CH3)2)2(Cp)* → Ti(N(CH3)2)2* + (Cp)*", "abbreviations": {"Cp": "cyclopentadienyl, C5H5"}, "face": "TiN(100)", "about": "Part of a network of reactions for the thermal atomic layer deposition of TiN on itself. The slab was cut from the crystal at rev-vdW-DF2's lattice (a = 4.230 Å), and is 6.4 Å thick, with its lowest 50% of atoms held and N and Ti outermost. In rev-vdW-DF2 it had the lowest surface energy of 6 endings with the film's own formula, of 6 low-index faces that aren't polar, each in its smallest cell. In rev-vdW-DF2's tests of this slab with Cl, CO and an adatom, a finer k-mesh than the energies' moved an energy of adsorption by up to 0.03 eV (1.4%), a wider cell (where the site was the same) by 0.010 eV (0.5%), and more held layers by 0.12 eV (6.2%), where the percentages are of those energies' mean size. Its low work function can bring the program's warning of density in the vacuum, but 7.5 Å more vacuum moved the energies of NH₃, NH₂ and Br by under 0.001 eV (0.1% of their binding). Vibrations are taken on a rigid slab, so by the reduced mass the stretch of a bond to one of its N, other than H's, can be a quarter or more too low.", "method": "Plane-wave PAW DFT in our DFT code. rev-vdW-DF2 made the structures and vibrations, from starts that learned potentials proposed, and r²SCAN+rVV10, optB88-vdW and RPBE are single points on those structures. optB88-vdW is close kin to rev-vdW-DF2, so their agreement shows little, and RPBE has no dispersion, so it binds large fragments too weakly. A star marks what is adsorbed. Each fragment is alone in its cell on a clean face, where a film that grows is crowded and rough. Energies are electronic, with no zero-point energy unless they say so. The slab is Ti60N60, with its lowest 60 atoms held, in a cell of 1.34 nm² by 25 Å, with a dipole correction. Its k-mesh is 2×2 shifted for structures and 2×2 shifted for energies, which are extrapolated from a Gaussian smearing of 0.2 eV. Each energy had a search for lower electronic states. rev-vdW-DF2's also tested for a magnet, and the other methods have spin only where it found one. Wavenumbers are with the slab held still, so by the reduced mass the stretch of a bond to one of its atoms is too low, by up to about half where that atom is much the lighter. Reactants and products are each at their lowest found, and apart, from runs that aren't among those timed here. Atoms count as bonded within 1.22 times the sum of their covalent radii plus 0.1 Å, and hollows of different stacking aren't told apart.", "search": "The learned potential PET-MAD began 32 scans, and refined the lowest, which it also tried at 24 other places. Another learned potential climbed from 32 copies of the lowest tops. DFT tried 1 of the lowest paths, and a lower one may exist. Moves between sites and conformers are taken to be faster than the step. One calculator jumped between all these structures, which is the likely cause of any warning on its trajectory's energy.", "known_errors": ["Against 15 barriers of small molecules on Ru, Rh, Ir and NiAl, derived from measurements (three are those of functionals that match molecular beams, one of them RPBE), the mean absolute error was 0.41 eV (46% of the mean size) in rev-vdW-DF2, 0.50 (55%) in r²SCAN+rVV10, 0.35 (39%) in optB88-vdW and 0.16 (18%) in RPBE. On average rev-vdW-DF2 put the 7 from the gas 0.56 eV (77%) too low, the 5 splittings on the surface 0.29 eV (31%) too low and the 3 recombinations 0.28 eV (22%) too high. In rev-vdW-DF2, 29 differences between them of over 0.2 eV (0.87 on average) were 58% off, and 86% had the right sign. So rev-vdW-DF2 missed our pass mark (0.2 eV and 25%, with differences under 50% off and 85% right in sign). RPBE met it. Trends between faces are barely tested. No measured case had a halogen, a precursor or a large ligand, or was on Mo or a silicide.", "In all 26 whole reactions that were checked against tabulated enthalpies (of metal halides, carbonyls and RuO₄), all four methods put the way from the gaseous precursor to the film too far uphill, by a mean 1.6 to 1.9 eV a molecule (47% to 57% of the mean size). Their spread doesn't show this error, and how it's shared among the steps is unknown.", "A random 162 steps were searched again on PET-MAD alone, about three times as hard and from another seed. In rev-vdW-DF2 its top was over 0.1 eV lower (about 14% of a typical barrier) in 24, and that much higher in 11. Only 10 of the lower ones were converged saddles that lead to the products, and those were at most 0.5 eV lower.", "As a test of the program alone, VASP made r²SCAN+rVV10 single points on the same structures for 1099 steps of smaller fragments without spin. Its barriers differed from our DFT code's by a mean 0.004 eV (0.6% of their mean size), and by at most 0.03."], "outcome": "The top is a saddle that was converged on DFT's forces, with a negative curvature along its mode. DFT relaxations from its two sides gave the structures before and after it. Those could stop at 0.05 eV/Å, so either may be a shelf and no true minimum. It's the highest point of a path of several stages, not all of which DFT followed.", "top_above_the_reactants_eV": {"r²SCAN+rVV10": 1.19, "optB88-vdW": 1.11, "RPBE": 1.14}, "reaction_energy_eV": {"rev-vdW-DF2": 0.92, "r²SCAN+rVV10": 0.88, "optB88-vdW": 0.86, "RPBE": 0.72, "range": "0.20 eV, 24% of their mean size (0.06 eV without RPBE)", "signs": "agree"}, "rates": {"about": "By transition-state theory, at kT/h over the highest in free energy of the top and the two sides, with no tunnelling, diffusion or count of equivalent paths. Where two fragments meet, a constant is per site, and is to be multiplied by both coverages. The adsorbate's atoms vibrate harmonically on a rigid slab, with imaginary modes and those under 50 cm⁻¹ raised to that, which understates the entropy of what is loosely bound.", "°C": [200, 300, 400], "forward": {"rev-vdW-DF2_zero_point_change_to_the_top_eV": -0.12, "rev-vdW-DF2_prefactor_over_the_top_at_300_°C_per_s": "7.3e+13", "log10_rate_constant_per_s": {"rev-vdW-DF2": [2.5, 4.6, 6.0], "r²SCAN+rVV10": [2.4, 4.5, 6.0], "optB88-vdW": [3.3, 5.2, 6.6], "RPBE": [2.9, 4.9, 6.3], "range": [0.9, 0.7, 0.6], "range_without_RPBE": [0.9, 0.7, 0.6]}}, "backward": {"rev-vdW-DF2_zero_point_change_to_the_top_eV": 0.0, "rev-vdW-DF2_prefactor_over_the_top_at_300_°C_per_s": "7.8e+11", "log10_rate_constant_per_s": {"rev-vdW-DF2": [9.1, 9.6, 10.0], "r²SCAN+rVV10": [8.6, 9.2, 9.6], "optB88-vdW": [9.3, 9.7, 10.1], "RPBE": [7.4, 8.2, 8.7], "range": [1.9, 1.5, 1.4], "range_without_RPBE": [0.7, 0.5, 0.5]}}}, "in_rev-vdW-DF2": {"apart": {"Ti(N(CH3)2)2(Cp)*": "Ti to 1 N and 4 Ti; N to 1 Ti (×2)", "Ti(N(CH3)2)2*": "Ti to 1 N and 4 Ti; N to 1 Ti (×2)", "(Cp)*": "C to 1 Ti"}, "along_the_path": {"before": {"eV_against_the_top_on_the_structures_mesh": -0.18, "parting_Ti1–C28_Å": 2.4, "bonded": "Ti to 1 N and 4 Ti; N to 1 Ti (×2); C to 1 Ti"}, "top": {"eV_against_the_top_on_the_structures_mesh": 0.0, "parting_Ti1–C28_Å": 3.11, "bonded": "Ti to 1 N and 4 Ti; N to 1 Ti (×2)"}, "after": {"eV_against_the_top_on_the_structures_mesh": -0.14, "parting_Ti1–C28_Å": 3.86, "bonded": "Ti to 1 N and 4 Ti; N to 1 Ti (×2)"}}, "at_the_top": {"bonds_to_the_slab_Å": {"Ti1–N(s)": [1.87], "Ti1–Ti(s)": [2.74, 2.9, 2.9, 3.17], "N6–Ti(s)": [2.31], "N15–Ti(s)": [2.31]}, "own_bonds_Å": {"Ti1–N6": 2.07, "C2–N6": 1.47, "N6–C7": 1.47, "Ti1–N15": 2.07, "C11–N15": 1.47, "N15–C16": 1.47, "C20–C22": 1.42, "C22–C24": 1.42, "C24–C26": 1.42, "C20–C28": 1.43, "C26–C28": 1.43}, "bader_charge_e": -0.5, "bader_charges_e": {"Ti1": 1.4, "C2": 0.32, "C7": 0.3, "C11": 0.3, "C16": 0.32, "C20": -0.14, "C22": -0.12, "C24": -0.11, "C26": -0.13, "C28": -0.14}, "work_function_eV": {"clean": 3.18, "with_it": 3.19}, "d_band_centre_of_the_bonded_atoms_when_clean_eV": 0.79, "largest_move_of_a_slab_atom_Å": 0.15, "wavenumbers_cm-1": "81i 61 66 82 92 106 115 124 130 146 151 183 196 213 228 233 234 239 262 271 280 302 365 371 385 492 511 585 590 659 681 704 761 807 839 839 904 910 960 999 1021 1022 1041 1048 1063 1064 1099 1102 1108 1112 1113 1201 1202 1228 1317 1346 1371 1371 1393 1394 1404 1408 1409 1411 1431 1432 1441 1443 1451 1451 2814 2815 2851 2852 2883 2884 2889 2890 2956 2987 2988 3038 3041 3105 3112 3121 3131", "structure_Å": "Ti1 0.00 0.00 1.84; C2 -2.82 -0.20 2.93; H3 -2.67 -0.20 4.03; H4 -3.87 0.10 2.75; H5 -2.68 -1.22 2.55; N6 -1.89 0.73 2.28; C7 -2.08 2.06 2.88; H8 -1.85 2.06 3.97; H9 -1.43 2.79 2.38; H10 -3.13 2.39 2.77; C11 2.80 -0.86 2.88; H12 3.13 0.06 2.39; H13 2.69 -0.66 3.97; H14 3.59 -1.62 2.76; N15 1.54 -1.32 2.28; C16 1.16 -2.58 2.93; H17 0.19 -2.94 2.56; H18 1.09 -2.45 4.03; H19 1.92 -3.37 2.75; C20 2.98 2.69 2.63; H21 3.72 1.91 2.82; C22 3.27 4.07 2.53; H23 4.27 4.51 2.54; C24 2.05 4.78 2.55; H25 1.94 5.87 2.56; C26 0.99 3.85 2.66; H27 -0.04 4.11 2.86; C28 1.56 2.54 2.72; H29 1.07 1.69 3.21; Ti(s) -2.04 0.86 -0.02; Ti(s) 1.01 1.68 -0.07; Ti(s) -1.28 -2.13 -0.12; Ti(s) 1.72 -1.39 -0.02; N(s) -0.14 -0.23 -0.01"}}, "notes": ["Whatever has over nine atoms other than H is in a wider cell than the rest. Each energy is taken against its own cell's clean slab."], "run_times": ["a search for a fragment's poses with the learned potential PET-MAD (149 atoms): 1,219 s on 16 vCPUs (AMD EPYC).", "a search for a step's saddles with the learned potential PET-MAD (149 atoms): 3,941 s on 16 vCPUs (AMD EPYC).", "rev-vdW-DF2 search for a saddle and its ends in our DFT code, with the learned potential PET-MAD choosing the steps, 2 runs (149 atoms): 1,082 to 4,619 s each on 16 vCPUs (AMD EPYC, Intel Xeon).", "rev-vdW-DF2 relaxation of a slab in our DFT code (120 atoms): 53 s on 16 vCPUs (AMD EPYC).", "rev-vdW-DF2 single point on a slab in our DFT code, with a search for lower electronic states, 3 runs (120 to 149 atoms): 85 to 1,058 s each on 16 vCPUs (AMD EPYC, Intel Xeon).", "r²SCAN+rVV10 single point on a slab in our DFT code, with a search for lower electronic states, 2 runs (120 to 149 atoms): 270 to 297 s each on 16 vCPUs (AMD EPYC, Intel Xeon).", "optB88-vdW single point on a slab in our DFT code, with a search for lower electronic states, 2 runs (120 to 149 atoms): 63 to 149 s each on 16 vCPUs (AMD EPYC, Intel Xeon).", "RPBE single point on a slab in our DFT code, with a search for lower electronic states, 2 runs (120 to 149 atoms): 45 to 53 s each on 16 vCPUs (Intel Xeon).", "searches for saddles and their ends with a learned potential, and not DFT (149 atoms): 36 s on one shared H100.", "rev-vdW-DF2 force constants of an adsorbate by finite differences in our DFT code, 5 runs (149 atoms): 1,507 to 5,648 s each on 16 vCPUs (AMD EPYC, Intel Xeon)."]}